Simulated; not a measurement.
{"formula": "CsNa4Cu3F12", "space_group": "Im-3", "property": "magnetic ground state among collinear orders", "method": {"name": "r²SCAN", "program": "dft", "known_error": "On oxides and halides that come out as metals without a U in our tests, it told rightly whether a magnet has a net moment or is an antiferromagnet in 25 of 44, and gave moments to 32 of 38 that have no magnetic order. Its competing phases and elements may have used any of our builds. Put on one zero, their energies agreed within 0.13 meV per atom in nine of ten, but about one magnetic run in fifty ended in another state."}, "notes": ["The moments are spins alone, and a site's is that within a sphere whose radius is about 0.4 of its atom's shortest bond.", "The polarisation is averaged over about 0.1 eV.", "Without a U, r²SCAN can turn an insulating oxide or halide with moments into a metal.", "r²SCAN can give a metal moments that are too large, or that the real one lacks, and can choose the wrong order."], "caution": "Some of these results are doubtful; see the notes after them.", "values": {"magnetic_order": "ferromagnetic", "kind_of_order_is_decided_in_this_method": false, "net_moment_μB_per_formula_unit": 2.0, "magnetisation_T": 0.086, "site_moments_μB": {"Cu": 0.51, "F": 0.04}, "spin_polarisation_at_fermi_level_percent": 100, "whole_band_gap_of_the_insulating_spin_eV": 2.52, "list_of_orders": [{"order": "spins opposed in 2/3 of the Cu–Cu pairs at 4.07 Å", "energy_meV_per_magnetic_atom": 0.0}, {"order": "parallel spins", "energy_meV_per_magnetic_atom": 0}, {"order": "spins opposed in all of the Cu–Cu pairs at 4.07 Å", "energy_meV_per_magnetic_atom": 0.0}, {"order": "spins opposed in 1/3 of the Cu–Cu pairs at 4.07 Å", "energy_meV_per_magnetic_atom": 0.1}]}, "structure": {"cell": {"a": 8.149}, "sites": [["Cs", "2a", 0, 0, 0], ["Na", "8c", 0.25, 0.25, 0.25], ["Cu", "6b", 0, 0.5, 0.5], ["F", "24g", 0, 0.1589, 0.3395]], "relaxed_in": "r²SCAN", "starting_structure": "a calculated one from the Alexandria database"}, "ground_state": {"method": "r²SCAN", "program": "dft", "energy_above_hull_meV_per_atom": 48}, "notes_on_the_results": {"notes": ["By their coarse meshes of k-points, the list's energies can be several meV off.", "The magnetic order is undecided, since the lowest states are too close to rank with confidence. One of them has a net moment of 0.7 μB per formula unit, and the values are for another.", "This is the lowest state found from five collinear starts. The list's distances and energies, per Cu, are from rougher runs with fewer k-points, on the structure relaxed from parallel spins. With the full k-points, and relaxed only where that promised a gain, the best other state lies within 0.1 meV per Cu of it. The list leaves out the state without moments, which lies at +287.", "The ground state's Fermi level lies less than 0.1 eV above a gap of about 0.8 eV, with 2 electrons between them for every 20 atoms, and less than 0.1 eV below a gap of about 1.7 eV, with 1 hole between them for every 20 atoms. A functional without exact exchange, or a high symmetry, can spread out a carrier that the real crystal traps. It is a half-metal, with its gap in the minority spin."]}}